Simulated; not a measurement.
{"formula": "Cu2B2Se3S", "space_group": "C2", "property": "lattice thermal conductivity", "of": {"temperature_K": 600}, "method": {"name": "the phonons' Boltzmann equation with three-phonon, four-phonon and isotope scattering, and wave-like tunnelling between branches, on forces from r²SCAN", "program": "The DFT code, phono3py 4.13 and FourPhonon 1.3, with our own scripts for the force constants", "known_error": "In our test of r²SCAN near 300 K on 44 crystals that are bonded in three dimensions, it lay typically 13% above single crystals' measured values and 50% above polycrystals', and one in ten was off by a factor of 2."}, "notes": ["Se and S are ordered here on sites with like surroundings, over which a real sample may mix them at random. The conductivity is the ordered model's. Scattering by disorder is left out, so the disordered alloy's may be several times lower, above all where it mixes unlike masses.", "The conductivity is a mean over directions, for the perfect lattice as it is at 0 K, whether or not that survives to this temperature.", "The force constants were fitted to the forces in 178 randomly displaced supercells, with Born charges found by perturbation theory with r²SCAN.", "The strongest bonds set the cubic forces' share, which says little of a loosely held atom.", "The carriers' medians are weighted by the heat that each mode carries, and that of the free path needn't be the product of the other two. These medians follow whichever modes still carry the heat, so more scattering can raise them.", "Branches are counted from the lowest at each wavevector.", "The phonons' mesh has 1,430 wavevectors, and a listed mode's share of the heat is that of all its equivalent wavevectors together. The modes nearest Γ also stand for the longer waves that the mesh misses, so their shares, and those of the lowest frequencies, depend on the mesh.", "Tunnelling between branches is in the conductivity, and is left out of the shares of the heat and of the medians.", "The grains' walls are taken to scatter every phonon. The values by axis within one grain have the bulk crystal's tunnelling.", "An element's sites are numbered in the order in which the structure lists them.", "Wavevectors q are in the reciprocal axes of the conventional cell.", "The remaining notes are on the crystal's structure and ground state.", "r²SCAN puts Cu's and Ag's filled d levels too high, so such a compound's gap is typically 0.6 to 1.1 eV too narrow, and can close."], "structure": {"cell": {"a": 10.737, "b": 5.263, "c": 5.166, "beta": 117.81}, "sites": [["Cu", "4c", 0.1166, 0, 0.8531], ["B", "4c", 0.1214, 0.4779, 0.3818], ["Se", "2a", 0, 0.6847, 0], ["Se", "4c", 0.2494, 0.233, 0.2929], ["S", "2b", 0, 0.29, 0.5]], "relaxed_in": "r²SCAN", "starting_structure": "a calculated one from the Open Quantum Materials Database"}, "values": {"conductivity_W_per_m_K": 3.3, "conductivity_by_axis_W_per_m_K": {"a": 3.5, "b": 3.3, "c": 3.3}, "isotopically_pure_conductivity_W_per_m_K": 3.4, "conductivity_in_100_nm_grains_W_per_m_K": 2.1, "conductivity_by_axis_within_one_100_nm_grain_W_per_m_K": {"a": 2.1, "b": 2.1, "c": 2.0}, "frequency_below_which_heat_is_carried_in_100_nm_grains_cm-1": {"50%": 56, "90%": 157}, "percent_of_heat_by_the_lowest_three_branches_in_100_nm_grains": 83, "lattice_thermal_diffusivity_mm2_per_s": 1.4, "isochoric_heat_capacity_MJ_per_m3_K": 2.44, "heat_carriers": {"median_free_path_nm": 55, "median_speed_km_per_s": 3.0, "median_lifetime_ps": 16, "percent_of_heat_capacity_that_carries_half_the_heat": 0.33}, "frequency_below_which_heat_is_carried_cm-1": {"50%": 45, "90%": 94}, "percent_of_heat_by_frequency_cm-1": {"0 to 20": 5, "20 to 40": 41, "40 to 60": 25, "60 to 80": 17, "80 to 100": 4, "100 to 120": 2, "120 to 140": 0, "140 to 160": 1, "160 to 180": 1, "over 180": 5}, "percent_of_heat_by_branch": {"1": 37, "2": 28, "3": 25, "4": 1, "5": 2, "6": 1, "7 to 24": 7}, "modes_that_carry_the_most_heat": [{"branch": 3, "at": "q = (1/5, 0, 0)", "equivalent_wavevectors": 2, "frequency_cm-1": 37, "speed_km_per_s": 5.0, "lifetime_ps": 68, "percent_of_heat": 4.7}, {"branch": 3, "at": "q = (0, 0, 1/13)", "equivalent_wavevectors": 2, "frequency_cm-1": 32, "speed_km_per_s": 5.5, "lifetime_ps": 43, "percent_of_heat": 3.1}, {"branch": 3, "at": "q = (0, 1/11, 0)", "equivalent_wavevectors": 2, "frequency_cm-1": 31, "speed_km_per_s": 5.4, "lifetime_ps": 39, "percent_of_heat": 2.9}, {"branch": 1, "at": "q = (0, 0, 1/13)", "equivalent_wavevectors": 2, "frequency_cm-1": 16, "speed_km_per_s": 3.3, "lifetime_ps": 110, "percent_of_heat": 2.8}, {"branch": 3, "at": "q = (1/5, 0, −1/13)", "equivalent_wavevectors": 2, "frequency_cm-1": 38, "speed_km_per_s": 5.5, "lifetime_ps": 26, "percent_of_heat": 2.2}, {"branch": 1, "at": "q = (1/5, 0, −1/13)", "equivalent_wavevectors": 2, "frequency_cm-1": 17, "speed_km_per_s": 2.6, "lifetime_ps": 110, "percent_of_heat": 2.0}, {"branch": 3, "at": "q = (1/5, 1/11, 0)", "equivalent_wavevectors": 4, "frequency_cm-1": 52, "speed_km_per_s": 5.2, "lifetime_ps": 16, "percent_of_heat": 1.9}, {"branch": 1, "at": "q = (1/5, 1/11, 0)", "equivalent_wavevectors": 4, "frequency_cm-1": 24, "speed_km_per_s": 2.7, "lifetime_ps": 58, "percent_of_heat": 1.9}], "heat_capacity_weighted_anharmonic_linewidth_percent_of_frequency": 3.7, "cubic_forces_at_classical_thermal_displacements_percent_of_harmonic": 23, "four_phonon_percent_of_heat_carrying_phonons_scattering": 11, "tunnelling_percent_of_conductivity": 7}, "ground_state": {"method": "r²SCAN", "program": "dft", "energy_above_hull_meV_per_atom": 43, "magnetic_order": "none"}, "notes_on_the_results": {"notes": ["The conductivity would be 12% higher without four-phonon scattering, and unchanged in the relaxation-time approximation.", "Our own correction for the longest sound waves, which phono3py's mesh samples poorly, gives 16% of the conductivity.", "Tunnelling isn't calculated again for the mean values without four-phonon scattering, with one isotope of each element and in grains, but is held at 0.23 W/(m K).", "By the fitted force constants, the lowest optical mode at Γ is 78 cm⁻¹, with 64% of its kinetic energy on Cu and 32% on Se (23% on Se2); and the lowest mode of the waves that double the cell, at q = (1, 0, 1/2), is 68 cm⁻¹, with 55% of its kinetic energy on Se (33% on Se2 and 22% on Se1) and 42% on Cu.", "A separate calculation of its harmonic spectrum, by frozen waves, found no imaginary mode at its own wavevectors."]}, "run_times": {"this_property": ["Drawing of randomly displaced supercells: 1 s on 4 vCPUs (Intel Xeon).", "r²SCAN single point, 116 runs: from 11 s (24 atoms, 18 k-points) to 93 s (32 atoms, 12 k-points) on 4 vCPUs, summing to 63 min.", "r²SCAN single point, 66 runs: from 8 s to 39 s (both of those: 40 atoms, 12 k-points) on 16 vCPUs, summing to 17 min.", "r²SCAN DFPT permittivity and Born charges with their ground state (8 atoms, 135 k-points, further k-points of its own for the field's response): 26 s on 16 vCPUs (AMD EPYC).", "phono3py and FourPhonon, phonon Boltzmann transport with three-phonon scattering and randomly sampled four-phonon processes, after a fit of force constants to given forces (8 atoms, 1,430 three-phonon q-points): 4.9 min on 16 vCPUs (AMD EPYC).", "Together these used 10 vCPU-hours."]}}